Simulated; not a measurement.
{"formula": "MgNi3Zn4", "space_group": "P4/mmm", "property": "optical response and colour of a metal", "method": {"name": "r²SCAN", "program": "dft", "known_error": "In our tests on 21 metals, its reflectance near 633 nm missed the measured one by 4 percentage points in the median, but by 19 to 28 in copper, TiN and AuAl₂, and in an earlier test by 38 in VN."}, "notes": ["The spectrum is that of independent particles, without local fields or spin–orbit coupling. The free electrons' damping isn't calculated, but taken as 0.1 eV. The transitions between bands are smeared by 0.1 eV, and their lifetimes, which would smooth peaks and dips, are left out.", "A reflectance is a flat surface's at normal incidence, and the colour is that of its mirror reflection in daylight. They and ε are means over polarisations. The film is free-standing and has that mean ε, and the sunlight is AM1.5G. The sphere is far smaller than the wavelength, and a value for a range is a mean over photon energy. The dip is the lowest clear local minimum from 390 to 750 nm, and its place is only rough.", "The lowest plasmon is taken as the first energy at which ε₁ rises through zero with an ε₂ under 2, or under 5 if that zero is sharp. The strongest peak of energy loss can lie far higher. Over 8 eV ε₁ often grazes zero, so the plasmon can be many eV wide, and another zero could have counted. Its energy hasn't been tested against measurement."], "values": {"unscreened_plasma_energy_of_free_electrons_eV": 5.97, "least_unscreened_plasma_energy_over_polarisations_eV": 5.38, "polarisation_of_plasmon_and_onset": "along c", "lowest_plasmon_eV": 13.37, "interband_onset_eV": null, "reflectance_percent": {"450 nm": 46, "550 nm": 44, "633 nm": 52, "650 nm": 54}, "permittivity_at_633_nm": {"ε1": -3.7, "ε2": 10}, "dip_in_reflectance": {"wavelength_nm": 530, "reflectance_percent": 43}, "interband_ε2": {"0.5 eV": 86, "0.75 eV": 34, "1 eV": 22, "1.25 eV": 16, "1.5 eV": 13, "2 eV": 10, "3 eV": 14, "5 eV": 7.1}, "plasmonic_quality_−ε1/ε2_at_633_nm": 0.36, "colour_CIELAB": {"L*": 73, "a*": 5, "b*": 0, "C*": 5}, "sunlight_absorbed_by_an_opaque_piece_percent": 35, "daylight_through_a_10_nm_film_percent": 37, "width_of_hyperbolic_range_eV": 0.0, "absorption_of_a_small_sphere_in_water_um2_per_um3": {"400 to 700 nm": 19, "700 to 1350 nm": 5.5}, "mean_interband_ε2_from_800_to_2500_nm": 28}, "structure": {"cell": {"a": 3.789, "c": 7.051}, "sites": [["Mg", "1a", 0, 0, 0], ["Ni", "1b", 0, 0, 0.5], ["Ni", "1c", 0.5, 0.5, 0], ["Ni", "1d", 0.5, 0.5, 0.5], ["Zn", "4i", 0, 0.5, 0.2714]], "relaxed_in": "r²SCAN", "starting_structure": "a calculated one from the Alexandria database"}, "ground_state": {"method": "r²SCAN", "program": "dft", "energy_above_hull_meV_per_atom": 67, "magnetic_order": "none"}, "notes_on_the_results": {"notes": ["The free electrons' plasma energy is 5.97 eV (5.4 across c and 7.0 along c). The plasmon is given for light polarised along c, where the crystal conducts best. With the transitions between bands, the lowest plasmon lies at 13.37 eV, where that polarisation's ε₁ rises through zero and ε₂, with the free electrons' part, is 1.1.", "Up to 8 eV, the mean ε₂ of the transitions between bands has a local peak of 19 at 3.3 eV. For light polarised along c, the ε₂ of the transitions between bands is already over 1 at 0.3 eV, the lowest energy that is looked at, so no onset is given. A clear window, in which it stays under 1 just above the plasmon, is looked for only where the plasmon lies under 5 eV.", "At 633 nm, depending on the polarisation, it reflects 49% across c and 56% along c, a contrast of 7 points.", "Between 0.5 and 5 eV, a small sphere of it in water absorbs with its most prominent peak at 2.00 eV, where its cross-section for each volume is 20 μm² per μm³ and ε is −2.1 + 9.9i for the polarisation that absorbs most. By 5 eV that cross-section has risen further, to 74. The sphere's plasmon needs ε₁ near −3.5 and a small ε₂.", "From 2.17 eV to 3.32 eV, ε₁ is negative for one polarisation and positive for another. But to count as hyperbolic it has to be larger in size than ε₂ in both, and no such range is 0.05 eV wide. Within that stretch it comes nearest at 3.22 eV, where ε is 4.5 + 18i across c and −4.2 + 17i along c."]}, "run_times": {"this_property": ["r²SCAN single point with independent-particle optics (8 atoms, 576 k-points, 106 bands, k·p interpolation between the k-points): 76 s on 4 vCPUs (Intel Xeon)."]}}